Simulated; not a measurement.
{"formula": "C17H18N2S2", "space_group": "P-1", "property": "refractive index and optical absorption", "method": {"name": "r²SCAN+rVV10 by independent particles, moved to HSE06's gap, without excitons, local fields, phonons or spin–orbit coupling", "program": "dft", "known_error": "In our tests on three crystals of molecules or rare-gas atoms the refractive index was 6 to 9% too high, partly because their relaxed cells are denser than the measured ones."}, "notes": ["Local fields, which are strong in a molecule or a molecular ion, would lower the index most along its bonds, and can halve the birefringence.", "The onsets rest on HSE06's gap, which is too narrow in such crystals, and leave out excitons, which lower a real edge and so take back much of that error, or reverse it. In our two tests, that gap lay 0.3 and 0.4 eV above the measured edge of absorption.", "Coordinates of k are in the reciprocal axes of the conventional cell.", "The remaining notes are on the crystal's structure and ground state.", "In a crystal of molecules, the gap in r²SCAN+rVV10 was typically 35 to 45% narrower than by G₀W₀ in our tests."], "structure": {"cell": {"a": 8.078, "b": 9.689, "c": 10.031, "alpha": 85.46, "beta": 78.06, "gamma": 83.04}, "sites": [["C", "2i", 0.0195, 0.1726, 0.2383], ["C", "2i", 0.0304, 0.1481, 0.3748], ["C", "2i", 0.0577, 0.2026, 0.0128], ["C", "2i", 0.1018, 0.79, 0.5299], ["C", "2i", 0.1166, 0.7407, 0.8026], ["C", "2i", 0.1398, 0.1984, 0.8683], ["C", "2i", 0.1503, 0.3241, 0.7896], ["C", "2i", 0.2069, 0.0737, 0.8075], ["C", "2i", 0.229, 0.3243, 0.6528], ["C", "2i", 0.2492, 0.4606, 0.1451], ["C", "2i", 0.2418, 0.7087, 0.5688], ["C", "2i", 0.2509, 0.6827, 0.7053], ["C", "2i", 0.2806, 0.5081, 0.277], ["C", "2i", 0.2852, 0.0744, 0.6702], ["C", "2i", 0.2994, 0.0646, 0.1058], ["C", "2i", 0.2975, 0.1996, 0.5929], ["C", "2i", 0.3082, 0.9202, 0.1766], ["H", "2i", 0.1367, 0.0863, 0.4077], ["H", "2i", 0.094, 0.804, 0.4231], ["H", "2i", 0.1, 0.4209, 0.8375], ["H", "2i", 0.1363, 0.4054, 0.1624], ["H", "2i", 0.1672, 0.5703, 0.3292], ["H", "2i", 0.198, 0.9756, 0.867], ["H", "2i", 0.2316, 0.5481, 0.0717], ["H", "2i", 0.2275, 0.8564, 0.138], ["H", "2i", 0.2368, 0.4225, 0.5932], ["H", "2i", 0.2675, 0.9236, 0.2869], ["H", "2i", 0.3082, 0.4188, 0.3457], ["H", "2i", 0.3355, 0.9763, 0.6245], ["H", "2i", 0.3433, 0.6642, 0.4906], ["H", "2i", 0.3511, 0.0577, -0.0028], ["H", "2i", 0.356, 0.6173, 0.7373], ["H", "2i", 0.3591, 0.2003, 0.4859], ["H", "2i", 0.3875, 0.5711, 0.2575], ["H", "2i", 0.4385, 0.8698, 0.1555], ["N", "2i", 0.0889, 0.7241, 0.943], ["N", "2i", 0.1283, 0.1338, 0.1181], ["S", "2i", 0.4281, 0.35, 0.0527], ["S", "2i", 0.4392, 0.1701, 0.1712]], "relaxed_in": "r²SCAN+rVV10", "starting_structure": "a measured one from the Crystallography Open Database"}, "values": {"refractive_index_at_long_wavelengths": 1.83, "electronic_permittivity": 3.33, "refractive_index_at_589_nm": 1.88, "refractive_index_at_589_nm_by_polarisation": {"at 32° from a": 1.69, "at 38° from b": 1.91, "at 28° from c": 2.04}, "birefringence_at_long_wavelengths": 0.295, "birefringence_at_589_nm": 0.35, "abbe_number": 19, "onset_of_direct_absorption_at_1_per_μm_eV": 4.22, "onset_above_band_gap_eV": 0.06, "onset_of_direct_absorption_at_10_per_μm_eV": 4.32, "direct_absorption_at_589_nm_per_μm": 0, "efficiency_of_an_ideal_solar_cell_0.5_μm_thick_by_direct_absorption_percent": 0.0}, "ground_state": {"method": "r²SCAN+rVV10", "program": "dft", "energy_above_hull_meV_per_atom": 151, "magnetic_order": "none"}, "notes_on_the_results": {"notes": ["Every transition is moved up by 0.74 eV, which makes the least direct gap 4.22 eV, as in HSE06. The band gap in HSE06 is 4.17 eV, and without phonons nothing is absorbed between the two.", "The transition across r²SCAN+rVV10's least direct gap, at a point near k = (0.14, 0.11, 0.31), is weak: its Kane energy 2|p|²/m is 0.25 eV, as a mean over polarisations. The first transition at that point whose mean Kane energy is 1 eV or more lies 0.27 eV higher. But absorption is strong just above that gap, so the transition across the least direct gap doesn't describe the edge.", "Some polarisation reaches 1 per μm at 4.22 eV, and at 4.32 eV all of them do, a spread of 0.09 eV. The first polarisation lies at 25° from c and the last at 23° from b, 84° apart.", "Up to 11 eV, the mean ε₂, smoothed by 0.1 eV, has peaks of 4.9 at 4.5 eV, 3.5 at 6.1 eV and 1.8 at 7.4 eV."]}, "run_times": {"this_property": ["HSE06 single point with band energies (78 atoms, 8 k-points, bands at 6 k-points): 31 s on 32 vCPUs (Intel Xeon).", "r²SCAN+rVV10 single point with independent-particle optics (78 atoms, 24 k-points, 12-point k-mesh for the optics, 294 bands, k·p interpolation between the k-points): 3.1 min on 16 vCPUs (Intel Xeon).", "r²SCAN+rVV10 single point with independent-particle optics (78 atoms, 24 k-points, 1 k-point for the optics, 108 empty bands): 45 s on 16 vCPUs (Intel Xeon).", "Together these used 78 vCPU-minutes."]}}